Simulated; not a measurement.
{"material": "amorphous Al₂O₃", "defect": "As in place of O", "method": "These results are calculated by density functional theory, in the hybrid HSE06 unless a key names another functional. The film is modelled by 6 periodic cells, with no surface, which were chosen from 8 for a low energy and a wide gap. First the learned potential PET-MAD-S 1.6 quenched them from the melt at about 60 K/ps, with springs to keep hot anions from pairing. r²SCAN then aged each by keeping whichever of over 100 local disturbances lowered it, and r²SCAN+rVV10 relaxed it to zero stress. Plain r²SCAN then relaxed its atoms once more. Each site is a random O atom of a cell. The film only relaxes about the defect, and isn't melted or annealed with it, so an impurity that was there during growth may be bonded otherwise. Our plane-wave PAW DFT code relaxed each charge at fixed volume and spin, first in r²SCAN (500 eV) from distorted starts and from the neighbouring charges' structures, and then in HSE06 (450 eV) from the best of those, at the k-point (¼, ¼, ¼), with Γ too for the band edges. Spin–orbit coupling and zero-point motion are left out. Charged cells have Kumagai and Oba's correction, and vertical levels that of Gake et al., both in our own code, with the film's dielectric constants from perturbation theory in r²SCAN, at Γ in one to three of its cells.", "known_error": "In our tests, mostly on vacancies, H and main-group guests in oxides and nitrides, a site's thermodynamic level in HSE06 moved by 0.05 eV in VASP at the same structures (root mean square), by 0.2 in a cell four times as large, and by 0.2 with 60% more starts, which moved a mean of six sites by 0.1. Most hardly moved, and a few by 1 eV or more. Those starts moved HSE06's vertical levels by 0.4 eV, and formation energies in both HSE06 and r²SCAN by 0.2, apart from two sites in Si₃N₄. Where we compared them, HSE06's gaps of such cells lay from about 1.5 eV under measured ones (SiO₂ and AlN) to about 1 over (Nb₂O₅), so whether a level near an edge is in a real film's gap isn't settled.", "check_against_measurements": "In HSE06, eleven vertical levels in amorphous oxides were 0.9 eV from measured absorption, photoemission and detrapping energies (root mean square), which misses our bar of 0.6, though an absorption also has the attraction that these leave out. The error in a change was 1.2 eV, against 2.1 for predicting none. HSE06's thermodynamic levels in two silicate glasses failed against redox potentials in melts: under 80% of pairs were in order, and changes were worse than predicting none. A melt compensates each charge and these cells don't, and the errors follow the defect's charge, by about 1 eV for each unit.", "definitions": "A level is the Fermi level at which two relaxed charges are equal in energy, whatever barrier lies between them. A vertical level keeps the atoms of its first charge, and has no attraction between electron and hole. Each method's edges are its own highest filled and lowest empty levels of the same cell with nothing added. They can be tail states, and they and the film's own traps can lie on the miscoordinated atoms that a fast quench leaves. U is the level at which a charge gains an electron less that at which it loses one. It is given only at sites where every carrier is on or beside the defect, so its mean needn't be the difference of the mean levels. A carrier counts as spread if under about half of it lies in a sphere of 15 atoms' volume. So small a cell can't hold a shallow, hydrogen-like state. A state with no unpaired electron is spin-restricted. Each method has its own state of each charge, which is the lowest that it found, except that one with a spread carrier has to be 0.7 eV lower to count, and one with a carrier trapped elsewhere 0.5 eV. Charges that weren't tried can be lower, as the film itself can trap further carriers. A bond is any contact within 0.45 Å of the covalent radii's sum that no third atom bridges at over 80°. Formation energies have the Fermi level at the method's own valence edge, and exchange atoms with black As and O₂ molecules. They leave out what the glass itself gained, where undoing the defect shows a gain. An atom's spin or share is that in its Voronoi cell.", "charges_tried": ["+1", "0", "−1"], "site": "1 of 6", "place_angstrom": [7.03, 10.84, 1.94], "bonds_of_the_O_that_was_there_in_r2scan": "Al at 1.73, Al at 1.80, Al at 1.92 Å", "the_host_cells_atoms_by_number_of_bonds_in_r2scan": {"Al": {"4": 16, "5": 25, "6": 3}, "O": {"3": 57, "4": 9}}, "structure_before_relaxing_made_from_the_r2scan_host": {"lattice_angstrom": [[10.449, 0.259, -0.019], [0.262, 10.756, 0.165], [-0.018, 0.166, 10.526]], "positions_angstrom": {"Al1": [6.58, 10.98, 6.12], "Al2": [1.52, 3.31, 2.31], "Al3": [10.37, 10.93, 10.51], "Al4": [8.77, 9.14, 6.63], "Al5": [0.96, 8.06, 4.69], "Al6": [7.98, 6.15, 5.68], "Al7": [7.41, 5.79, 0.95], "Al8": [1.61, 1.05, 4.25], "Al9": [8.69, 9.91, 3.99], "Al10": [6.87, 8.11, 9.58], "Al11": [3.22, 6.97, 6.41], "Al12": [0.59, 3.12, 9.96], "Al13": [7.49, 10.69, 8.89], "Al14": [1.97, 8.17, 0.34], "Al15": [7.81, 3.78, 6.49], "Al16": [9.69, 1.61, 2.25], "Al17": [3.84, 7.44, 8.91], "Al18": [6.01, 8.2, 6.85], "Al19": [8.77, 5.45, 8.91], "Al20": [4.64, 2.1, 4.0], "Al21": [2.36, 0.94, 8.54], "Al22": [9.95, 7.95, 9.27], "Al23": [9.3, 7.01, 3.03], "Al24": [0.28, 5.63, 0.72], "Al25": [6.92, 1.86, 1.5], "Al26": [3.53, 3.02, 10.41], "Al27": [8.29, 2.46, 8.82], "Al28": [2.07, 0.73, 1.0], "Al29": [0.48, 2.52, 6.94], "Al30": [1.43, 8.69, 7.69], "Al31": [2.34, 6.33, 3.1], "Al32": [4.79, 7.46, 1.51], "Al33": [3.37, 9.71, 3.6], "Al34": [5.03, 2.28, 7.23], "Al35": [3.55, 10.23, 6.75], "Al36": [7.92, 4.07, 3.42], "Al37": [2.69, 4.0, 5.0], "Al38": [4.94, 5.2, 5.42], "Al39": [5.03, 4.35, 2.28], "Al40": [3.0, 4.25, 7.91], "Al41": [9.11, 1.53, 5.36], "Al42": [6.05, 3.78, 9.64], "Al43": [5.94, 10.16, 3.1], "Al44": [8.3, 9.64, 1.15], "O45": [1.94, 4.58, 3.37], "O46": [7.37, 9.26, 7.85], "O47": [2.87, 2.28, 4.47], "O48": [5.61, 1.81, 5.51], "O49": [8.24, 3.07, 4.85], "O50": [7.26, 5.09, 9.97], "O51": [0.45, 1.38, 5.6], "O52": [5.01, 6.96, 5.99], "O53": [10.07, 8.86, 7.75], "O54": [2.48, 8.13, 3.67], "O55": [6.75, 4.95, 2.36], "O56": [8.8, 0.74, 9.12], "O57": [8.7, 5.3, 7.07], "O58": [3.09, 5.77, 5.11], "O59": [8.58, 5.74, 4.06], "O60": [0.42, 1.44, 0.49], "O61": [3.13, 1.2, 10.1], "O62": [4.38, 0.35, 3.52], "O63": [6.9, 3.4, 7.97], "O64": [2.2, 10.81, 2.81], "O65": [1.96, 10.34, 7.85], "O66": [0.55, 2.14, 3.14], "O67": [9.4, 3.76, 9.33], "O68": [7.63, 7.79, 6.01], "O69": [8.44, 10.92, 6.26], "O70": [6.68, 4.94, 5.61], "O71": [0.93, 1.95, 8.52], "O72": [2.21, 3.86, 9.5], "O73": [0.57, 3.97, 1.0], "O74": [9.1, 6.2, 1.45], "O75": [1.55, 7.63, 6.25], "O76": [3.39, 8.48, 7.52], "O77": [3.28, 6.01, 8.01], "O78": [5.64, 2.51, 2.51], "O79": [9.16, 0.23, 1.28], "O80": [1.66, 3.81, 6.61], "O81": [7.11, 9.7, 10.31], "O82": [8.29, 7.22, 9.16], "O83": [4.59, 4.06, 4.02], "O84": [6.38, 7.2, 0.72], "O85": [4.09, 6.06, 2.31], "O86": [1.51, 6.75, 1.33], "O87": [4.86, 3.98, 0.5], "O88": [5.26, 9.76, 6.36], "O89": [4.51, 3.19, 8.81], "O90": [9.11, 2.58, 7.05], "O91": [0.46, 6.75, 3.66], "O92": [5.56, 7.6, 8.55], "O93": [9.7, 9.16, 10.57], "O94": [8.35, 2.8, 2.16], "O95": [4.81, 8.87, 2.59], "O96": [3.57, 1.15, 7.28], "O97": [8.56, 8.64, 2.68], "O98": [4.19, 3.9, 6.51], "O99": [6.98, 2.36, 10.28], "O100": [3.71, 7.99, 10.61], "O101": [1.62, 10.07, 10.91], "O102": [6.21, 0.95, 7.76], "O103": [2.65, 10.26, 5.2], "O104": [9.19, 0.72, 3.74], "O105": [2.79, 2.45, 1.48], "O106": [7.01, 10.05, 4.48], "O107": [9.82, 9.03, 5.05], "O108": [10.35, 6.18, 9.54], "O109": [1.44, 7.9, 9.27], "As110": [7.03, 10.84, 1.94]}}, "gap_in_hse06_ev": 5.67, "gap_in_r2scan_ev": 4.57, "levels": [{"charges": "+1/0", "above_valence_edge_in_hse06_ev": 3.51, "below_conduction_edge_in_hse06_ev": 2.16, "above_valence_edge_in_r2scan_ev": 2.55}, {"charges": "0/−1", "above_valence_edge_in_hse06_ev": 3.0, "below_conduction_edge_in_hse06_ev": 2.67, "above_valence_edge_in_r2scan_ev": 2.19}, {"charges": "+1/−1", "above_valence_edge_in_hse06_ev": 3.26, "below_conduction_edge_in_hse06_ev": 2.42, "above_valence_edge_in_r2scan_ev": 2.37}], "vertical_levels": [{"from_charge": "+1", "to_charge": "0", "above_valence_edge_in_hse06_ev": 5.44, "below_conduction_edge_in_hse06_ev": 0.23}, {"from_charge": "0", "to_charge": "+1", "above_valence_edge_in_hse06_ev": 1.67, "below_conduction_edge_in_hse06_ev": 4.0}, {"from_charge": "0", "to_charge": "−1", "above_valence_edge_in_hse06_ev": 5.08, "below_conduction_edge_in_hse06_ev": 0.59}, {"from_charge": "−1", "to_charge": "0", "above_valence_edge_in_hse06_ev": 1.31, "below_conduction_edge_in_hse06_ev": 4.36}], "u_by_charge_in_hse06_ev": {"0": -0.51}, "states_in_hse06": [{"charge": "+1", "unpaired_electrons": 0, "carriers": "on or beside the defect", "lowest_of_the_charges_tried_at_fermi_levels": "below 3.26 eV", "formation_energy_in_r2scan_ev": 5.03, "correction_included_in_hse06_ev": 0.34, "bonds_of_the_added_As": "O at 1.88, Al at 2.45, Al at 2.48, Al at 2.51 Å", "new_bonds_between_anions": ["O81–As110 at 1.88 Å"], "other_minima": [{"uncorrected_energy_over_this_in_hse06_ev": 0.11, "unpaired_electrons": 0}], "unpaired_electrons_tried_in_either_method": [0, 2], "starts": {"HSE06": 2, "r²SCAN": 18}, "largest_force_ev_per_angstrom": 0.046, "relaxed_positions_of_atoms_that_moved_over_0.15_angstrom": {"Al3": [10.54, 11.54, 10.17], "Al4": [8.65, 9.2, 6.95], "Al5": [0.8, 7.87, 4.82], "Al6": [7.67, 6.4, 5.8], "Al9": [8.73, 9.87, 4.23], "Al12": [0.59, 3.34, 10.05], "Al13": [7.32, 11.09, 9.04], "Al14": [1.78, 8.27, 0.28], "Al15": [7.85, 3.92, 6.37], "Al16": [9.79, 1.5, 2.21], "Al17": [3.68, 7.52, 8.97], "Al18": [5.66, 8.21, 6.94], "Al20": [4.57, 2.06, 3.86], "Al21": [2.36, 0.72, 8.73], "Al22": [10.06, 7.81, 9.22], "Al24": [0.23, 5.78, 0.81], "Al25": [7.03, 1.73, 1.2], "Al27": [8.31, 2.62, 8.65], "Al29": [0.5, 2.37, 7.04], "Al33": [3.21, 9.63, 3.58], "Al34": [4.9, 2.28, 7.13], "Al36": [7.35, 3.34, 3.21], "Al39": [4.95, 4.59, 2.2], "Al42": [6.09, 3.9, 9.53], "Al43": [5.77, 10.06, 3.03], "Al44": [9.15, 9.3, 1.2], "O46": [7.45, 9.51, 8.36], "O48": [5.44, 1.77, 5.39], "O49": [8.11, 2.99, 4.76], "O53": [10.11, 8.96, 7.91], "O54": [2.28, 8.09, 3.78], "O55": [6.75, 4.79, 2.32], "O56": [8.77, 0.92, 9.03], "O57": [8.66, 5.46, 7.01], "O59": [8.06, 6.49, 4.17], "O60": [0.5, 1.66, 0.59], "O61": [3.28, 1.24, 10.17], "O62": [4.24, 0.38, 3.26], "O63": [7.0, 3.63, 7.92], "O64": [2.07, 10.73, 2.71], "O68": [7.39, 8.0, 6.44], "O71": [0.82, 1.69, 8.68], "O73": [0.59, 4.12, 1.06], "O76": [3.55, 8.46, 7.37], "O78": [6.04, 2.21, 2.63], "O79": [9.32, 0.22, 1.02], "O80": [1.64, 3.7, 6.71], "O81": [7.63, 9.33, 10.88], "O83": [4.71, 3.97, 3.85], "O84": [6.25, 7.11, 0.75], "O91": [0.39, 6.53, 3.79], "O92": [5.5, 7.72, 8.69], "O93": [10.31, 8.69, 10.74], "O94": [8.4, 2.57, 1.96], "O95": [4.64, 8.72, 2.81], "O97": [9.01, 8.78, 2.83], "O99": [7.0, 2.44, 10.06], "O100": [3.6, 8.15, 10.68], "O101": [1.65, 10.33, 10.51], "O102": [6.26, 1.16, 7.59], "O106": [6.98, 10.16, 4.24], "O107": [9.75, 8.92, 5.32], "O109": [1.72, 7.81, 9.14], "As110": [6.21, 10.33, 0.64]}}, {"charge": "0", "unpaired_electrons": 1, "carriers": "on or beside the defect", "formation_energy_in_r2scan_ev": 7.57, "bonds_of_the_added_As": "Al at 2.41, Al at 2.41, Al at 2.55 Å", "atoms_with_most_spin": [{"atom": "As110", "spin": 0.57}, {"atom": "O81", "spin": 0.14, "from_the_added_atom_angstrom": 2.5, "bonds": "Al at 1.73, Al at 1.80, Al at 1.90 Å"}], "unpaired_electrons_tried_in_either_method": [1], "starts": {"HSE06": 1, "r²SCAN": 18}, "largest_force_ev_per_angstrom": 0.016, "relaxed_positions_of_atoms_that_moved_over_0.15_angstrom": {"Al3": [10.51, 11.45, 10.23], "Al4": [8.73, 9.14, 6.8], "Al5": [0.9, 7.92, 4.75], "Al6": [7.82, 6.27, 5.72], "Al12": [0.55, 3.29, 9.99], "Al13": [7.41, 10.76, 9.14], "Al14": [1.78, 8.25, 0.29], "Al16": [9.77, 1.49, 2.19], "Al17": [3.71, 7.53, 8.96], "Al18": [5.89, 8.23, 6.94], "Al22": [10.11, 7.79, 9.16], "Al25": [6.89, 1.81, 1.22], "Al27": [8.2, 2.5, 8.65], "Al36": [7.41, 3.41, 3.23], "Al39": [4.95, 4.57, 2.26], "Al42": [6.06, 3.93, 9.57], "Al43": [5.83, 10.12, 2.97], "Al44": [9.05, 9.24, 1.1], "O46": [7.33, 9.36, 8.05], "O49": [8.15, 2.97, 4.75], "O53": [10.13, 8.96, 7.85], "O59": [8.37, 6.1, 4.14], "O60": [0.45, 1.62, 0.57], "O63": [6.85, 3.52, 7.84], "O68": [7.53, 7.9, 6.2], "O69": [8.43, 10.84, 6.13], "O71": [0.82, 1.78, 8.63], "O78": [6.02, 2.34, 2.73], "O79": [9.34, 0.12, 1.07], "O81": [7.78, 9.42, 10.44], "O82": [8.4, 7.22, 9.03], "O93": [10.3, 8.57, 10.75], "O94": [8.36, 2.55, 1.98], "O95": [4.71, 8.75, 2.8], "O97": [8.84, 8.67, 2.73], "O99": [7.07, 2.58, 10.12], "O100": [3.62, 8.13, 10.67], "O101": [1.6, 10.26, 10.62], "O102": [6.37, 1.06, 7.75], "O104": [9.29, 0.61, 3.69], "O106": [7.02, 10.16, 4.22], "O107": [9.8, 8.92, 5.19], "O109": [1.68, 7.82, 9.13], "As110": [5.87, 10.67, 0.63]}}, {"charge": "−1", "unpaired_electrons": 0, "lowest_of_the_charges_tried_at_fermi_levels": "above 3.26 eV", "formation_energy_in_r2scan_ev": 9.76, "correction_included_in_hse06_ev": -0.02, "bonds_of_the_added_As": "Al at 2.30, Al at 2.46, Al at 2.48, Al at 2.50 Å", "other_minima": [{"uncorrected_energy_over_this_in_hse06_ev": 0.17, "unpaired_electrons": 0}], "unpaired_electrons_tried_in_either_method": [0], "starts": {"HSE06": 2, "r²SCAN": 11}, "largest_force_ev_per_angstrom": 0.02, "relaxed_positions_of_atoms_that_moved_over_0.15_angstrom": {"Al1": [6.5, 10.79, 5.43], "Al3": [10.29, 11.07, 10.53], "Al4": [8.8, 9.27, 6.41], "Al6": [8.08, 6.3, 5.52], "Al7": [7.28, 5.9, 1.21], "Al9": [8.99, 9.92, 3.53], "Al10": [6.53, 7.24, 9.73], "Al13": [7.49, 10.91, 8.91], "Al14": [1.5, 8.22, 0.26], "Al15": [7.92, 3.9, 6.35], "Al17": [3.49, 7.57, 9.06], "Al18": [6.2, 8.06, 7.13], "Al19": [8.51, 5.42, 8.5], "Al22": [8.98, 8.17, 8.96], "Al23": [9.69, 6.83, 2.8], "Al24": [-0.1, 5.66, 0.37], "Al25": [6.85, 2.05, 1.35], "Al27": [8.14, 2.61, 8.76], "Al31": [2.42, 6.18, 3.56], "Al32": [4.39, 7.39, 1.65], "Al37": [2.79, 3.86, 5.06], "Al42": [5.97, 4.05, 9.64], "Al43": [5.9, 9.98, 2.76], "Al44": [8.56, 9.14, 0.94], "O45": [1.94, 4.43, 3.52], "O46": [7.66, 9.38, 8.11], "O50": [7.0, 5.48, 10.06], "O52": [5.11, 6.86, 6.19], "O53": [10.0, 8.8, 7.58], "O55": [6.64, 4.87, 2.47], "O56": [8.77, 0.97, 9.24], "O57": [8.98, 5.33, 6.7], "O59": [8.68, 5.79, 3.93], "O60": [0.28, 1.5, 0.56], "O62": [4.62, 0.2, 3.66], "O63": [7.15, 4.06, 8.02], "O67": [9.42, 3.9, 9.21], "O68": [7.67, 7.97, 5.86], "O69": [8.23, 10.94, 6.08], "O70": [6.78, 5.04, 5.47], "O73": [0.62, 4.13, 0.83], "O74": [8.99, 5.8, 1.5], "O79": [9.23, -0.04, 1.5], "O81": [7.94, 7.94, 10.5], "O82": [7.51, 6.97, 8.18], "O84": [5.91, 6.98, 0.95], "O85": [3.85, 5.93, 2.46], "O86": [0.68, 6.97, 1.23], "O88": [5.48, 9.69, 6.4], "O91": [0.63, 6.57, 3.85], "O92": [5.25, 7.88, 8.81], "O93": [9.84, 9.34, 10.19], "O95": [4.67, 8.74, 2.75], "O96": [3.69, 1.0, 7.41], "O97": [8.88, 8.4, 2.54], "O99": [7.06, 2.86, 10.27], "O100": [3.3, 7.95, 10.86], "O102": [6.56, 1.56, 7.99], "O106": [7.23, 10.07, 3.9], "O107": [9.93, 9.17, 4.89], "O108": [9.74, 6.5, 9.29], "O109": [1.66, 7.82, 9.15], "As110": [6.53, 10.57, 0.63]}}]}